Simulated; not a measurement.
{"formula": "BaAlSn2", "space_group": "Cmcm", "property": "Mössbauer parameters", "of": {"nucleus": "119Sn"}, "method": {"name": "r²SCAN", "program": "dft", "known_error": "In our tests its isomer shifts missed 27 measured ones by 0.12 mm/s on average, and its splittings were typically a quarter off, and too large for tin(II)."}, "notes": ["The parameters are for atoms at rest. Velocities are for the γ ray of 23.87 keV. The splitting has the sign of eQVzz, for the excited level's tabulated quadrupole moment Q of −132 mb (Stone, IAEA, INDC(NDS)-0833, 2021). A site's number counts its element's sites in the structure's order.", "The isomer shift is against CaSnO₃ or SnO₂, from the density at the nucleus by a straight line that is fitted to the measured shifts of 27 sites. How well it ranks similar crystals hasn't been tested.", "Spin–orbit coupling is left out, which can move the gradients at and beside Sn. In our tests it moved some heavy elements' by next to nothing, and Bi's in Bi₂Se₃ by over half."], "structure": {"cell": {"a": 5.19, "b": 18.678, "c": 5.04}, "sites": [["Ba", "4c", 0, 0.104, 0.25], ["Al", "4c", 0, 0.3175, 0.25], ["Sn", "4c", 0, 0.4622, 0.25], ["Sn", "4c", 0, 0.7502, 0.25]], "relaxed_in": "r²SCAN", "starting_structure": "a calculated one from the Alexandria database"}, "values": {"sites": {"Sn1": {"isomer_shift_mm_per_s": 2.01, "quadrupole_splitting_mm_per_s": -1.65, "Vzz_1e21_V_per_m2": 18.9, "asymmetry": 0.58, "Vzz_axis": "along c"}, "Sn2": {"isomer_shift_mm_per_s": 2.29, "quadrupole_splitting_mm_per_s": 1.19, "Vzz_1e21_V_per_m2": -14.1, "asymmetry": 0.28, "Vzz_axis": "along b"}}, "mean_isomer_shift_mm_per_s": 2.15}, "ground_state": {"method": "r²SCAN", "program": "dft", "energy_above_hull_meV_per_atom": 47, "magnetic_order": "none"}, "notes_on_the_results": {"notes": ["At Sn2, a coarser mesh of k-points changes the quadrupole splitting by 0.08 mm/s.", "By Löwdin's projections, Sn1's valence shell holds 1.33 s and 2.85 p electrons, of which the p orbital along the axis of Vzz holds 0.78 electrons, and the two across it 1.04 each on average; Sn2's valence shell holds 1.40 s and 2.67 p electrons, of which the p orbital along the axis of Vzz holds 1.03 electrons, and the two across it 0.82 each on average. These counts move charge from anions to cations, so they compare only between sites with like neighbours, and to about 0.03 electron. In our tests such counts followed large changes of a gradient, but not always those of about 10%. In a few test crystals an s electron was worth about +3.6 mm/s of shift, and a p electron −0.4."]}, "run_times": {"this_property": ["r²SCAN single point with electric field gradients, 2 runs (8 atoms): 10 s (792 k-points) and 20 s (1,728 k-points) on 16 vCPUs (AMD EPYC).", "r²SCAN single point (8 atoms, 384 k-points): 28 s on 4 vCPUs (AMD EPYC).", "Together these used 9.9 vCPU-minutes."]}}